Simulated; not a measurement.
{"formula": "Ti4V3Mo4", "space_group": "C2/m", "property": "magnetic moments under pressure", "method": {"name": "r²SCAN, from cells of slightly less and more volume with the shape and atoms relaxed, at 0 K", "program": "dft", "known_error": "In our tests of r²SCAN on three strongly magnetic metals, the net moment's fall with pressure was within 12% of the measured one in two of them, but three times too small in YFe₂, and in 29 crystals whose d ln m/d ln V was 1 or more, another meta-GGA found no magnetic order in half, and typically differed by a factor of two in the rest."}, "notes": ["The remaining notes are on the crystal's structure and ground state.", "r²SCAN can give a metal moments that are too large, or that the real one lacks, and can choose the wrong order."], "values": {"log_moment_slope_with_log_volume": 7.79, "hydrostatic_bulk_modulus_GPa": 158}, "structure": {"cell": {"a": 28.003, "b": 4.35, "c": 2.783, "beta": 93.83}, "sites": [["Ti", "4i", 0.09, 0, 0.6955], ["Ti", "4i", 0.2742, 0, 0.2243], ["V", "2a", 0, 0, 0], ["V", "4i", 0.3644, 0, 0.876], ["Mo", "4i", 0.1798, 0, 0.4325], ["Mo", "4i", 0.4547, 0, 0.6483]], "relaxed_in": "r²SCAN", "starting_structure": "a calculated one from the Alexandria database"}, "ground_state": {"method": "r²SCAN", "program": "dft", "energy_above_hull_meV_per_atom": 40, "magnetic_order": "antiferromagnetic"}, "notes_on_the_results": {"notes": ["With 2% less and more volume (steps of 0.02 in ln V), and the shape and atoms relaxed, in the same magnetic order, the pressure changes by +3.23 and −3.08 GPa, which is a bulk modulus of 158 GPa. Each 1% of volume changes a by 0.28%, b by 0.39% and c by 0.33%, and the angles too.", "The integral of the spin density's size, which is 0.54 μB per atom, changes by −17.49% when squeezed and by +13.66% when stretched, so d ln m/d ln V is 7.79."]}, "run_times": {"this_property": ["r²SCAN relaxation in a fixed cell, 9 runs (22 atoms, 288 k-points, spin-polarised): from 72 s to 3.3 min (both of those: 4 steps) on 16 vCPUs, summing to 18 min."]}}